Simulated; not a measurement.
{"formula": "Ba2Pt4Zn3In", "space_group": "P-4m2", "property": "Bader charges", "method": {"name": "r²SCAN, with Bader's analysis of the density", "program": "our DFT code", "known_error": "In our tests on over 100 crystals, our DFT code's and VASP's mean charges of an element differed by 0.01 e in the median, and by about 0.3 e at most, in perchlorates, where our DFT code's match a calculation with all the electrons."}, "notes": ["Sites are numbered by element in the order of the structure's list, and are given only where an element's atoms differ by 0.05 e or more.", "A Bader charge is not an oxidation state: in a salt it's usually smaller, and in an alloy it also counts how the atoms share the space.", "Our own script averages the atoms' charges, and gives any maximum of the density on a bond between two like atoms of a non-metal or metalloid to those atoms.", "Electrons between the atoms, as in an electride, count as an atom's unless the density has a maximum there.", "The values leave out spin–orbit coupling."], "values": {"mean_charges_e": {"Ba": 1.31, "Pt": -1.07, "Zn": 0.36, "In": 0.57}, "charges_of_unlike_sites_e": {"Pt1": -0.83, "Pt2": -0.83, "Pt3": -1.3}, "mean_basin_volumes_Å3": {"Ba": 24.2, "Pt": 25.8, "Zn": 14.5, "In": 19.3}}, "structure": {"cell": {"a": 4.443, "c": 10.865}, "sites": [["Ba", "2g", 0, 0.5, 0.236], ["Pt", "1a", 0, 0, 0], ["Pt", "1b", 0.5, 0.5, 0], ["Pt", "2g", 0, 0.5, 0.6394], ["Zn", "1c", 0.5, 0.5, 0.5], ["Zn", "2g", 0, 0.5, 0.8794], ["In", "1d", 0, 0, 0.5]], "relaxed_in": "r²SCAN", "starting_structure": "a calculated one from the Alexandria database"}, "ground_state": {"method": "r²SCAN", "program": "our DFT code", "energy_above_hull_meV_per_atom": 48, "magnetic_order": "none"}, "run_times": {"this_property": ["Our DFT code, r²SCAN single point with Bader charges (10 atoms, 384 k-points): 36 s on 4 vCPUs (AMD EPYC)."]}}